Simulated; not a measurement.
{"series": "A radical breaks one of a surface atom's bonds (the etchant: H; the atom's end groups: Cl; the atom's bonds to the solid: 3; the atom that the radical attacks: the reacting one; the kind of bond: one to the solid)", "what_changes": "the surface and its site, and where an atom has unlike bonds the one that breaks", "about": "These values are gathered from the members' own records, and the series may have further members that aren't given here. A pair of members is compared in the methods that have both. The methods disagree on it if two put it in opposite orders, each by more than any stated margin, and it's otherwise too close to tell if one is within that margin. Signs are counted likewise. A percentage is null where the mean size is within the margin. Agreement between methods doesn't show that they're right.", "quantities": [{"quantity": "the largest rise on the whole way from the reactants to the products, any desorption included, in eV", "methods_and_checks": [{"for": ["Si₀.₅Ge₀.₅(100)-(2×1), with one Cl on each dimer atom; site 2; (*Si)₂(*SiCl)GeCl; bond to *Si (a back bond)", "Si₀.₅Ge₀.₅(100)-(2×1), with one Cl on each dimer atom; site 3; (*Ge)₂(*SiCl)GeCl; bond to *Ge (a back bond)", "Si₀.₅Ge₀.₅(100)-(2×1), with one Cl on each dimer atom; site 4; (*Ge)₂(*GeCl)SiCl; bond to *GeCl (a dimer bond)", "Si₀.₅Ge₀.₅(100)-(2×1), with one Cl on each dimer atom; site 5; (*Ge)(*Si)(*SiCl)GeCl; bond to *Ge (a back bond)", "Si₀.₅Ge₀.₅(100)-(2×1), with one Cl on each dimer atom; site 5; (*Ge)(*Si)(*SiCl)GeCl; bond to *SiCl (a dimer bond)"], "about": "Plane-wave PAW DFT on slabs in VASP 6.6.1, with no zero-point terms. A learned potential proposed the structures, r²SCAN+rVV10 converged them, and any other method is a single point on those. For five abstractions of H from silanes and germane by H or Br atoms in the gas, whose measured activation energies are 0.03 to 0.22 eV, r²SCAN+rVV10 and HSE06-D3(BJ) gave no barrier, and CCSD(T) on r²SCAN+rVV10's paths was 67% too low, so all missed our mark. The highest step of one atom's removal didn't predict the measured activation energies of eight whole etches of Si and SiO₂, and missed our mark. Three of those, all by halogens or their atoms, had a stage for which no path to a stable product was found, and the other five were off by 0.8 eV on average (about 80%). These checks, and any counts of repeated searches, are from calculations in our DFT code, another code. The quickest 26 of 28 steps that were searched afresh in both codes had the same sort of outcome, though in one a search found only a part of the path. Their r²SCAN+rVV10 barriers and other energies differed by a mean 0.018 eV (under 2%), and by at most 0.05 eV but for two reaction energies (0.13 and 0.28 eV), whose searches probably found different products. The other 2 weren't compared. RPBE has no dispersion term, so can put a state that dispersion binds, as it does a large adsorbed molecule, far too high. The methods' agreement is therefore also counted without it. A value “on a cluster” is a hybrid's on the slab, corrected to the named method on a cluster that is cut from it, and so isn't independent of that hybrid's."}, {"for": ["Si₀.₅Ge₀.₅(100)-(2×1), with one Cl on each dimer atom; site 4; (*Ge)₂(*GeCl)SiCl; bond to *Ge (a back bond)", "Si₀.₅Ge₀.₅(100)-(2×1), with one Cl on each dimer atom; site 5; (*Ge)(*Si)(*SiCl)GeCl; bond to *Si (a back bond)"], "about": "Plane-wave PAW DFT on slabs in VASP 6.6.1, with no zero-point terms. A learned potential proposed the structures, r²SCAN+rVV10 converged them, and any other method is a single point on those. For five abstractions of H from silanes and germane by H or Br atoms in the gas, whose measured activation energies are 0.03 to 0.22 eV, r²SCAN+rVV10 and HSE06-D3(BJ) gave no barrier, and CCSD(T) on r²SCAN+rVV10's paths was 67% too low, so all missed our mark. The highest step of one atom's removal didn't predict the measured activation energies of eight whole etches of Si and SiO₂, and missed our mark. Three of those, all by halogens or their atoms, had a stage for which no path to a stable product was found, and the other five were off by 0.8 eV on average (about 80%). These checks, and any counts of repeated searches, are from calculations in our DFT code, another code. The quickest 26 of 28 steps that were searched afresh in both codes had the same sort of outcome, though in one a search found only a part of the path. Their r²SCAN+rVV10 barriers and other energies differed by a mean 0.018 eV (under 2%), and by at most 0.05 eV but for two reaction energies (0.13 and 0.28 eV), whose searches probably found different products. The other 2 weren't compared. RPBE has no dispersion term, so can put a state that dispersion binds, as it does a large adsorbed molecule, far too high. The methods' agreement is therefore also counted without it."}], "members": [{"member": "Si₀.₅Ge₀.₅(100)-(2×1), with one Cl on each dimer atom; site 2; (*Si)₂(*SiCl)GeCl; bond to *Si (a back bond)", "note": "No saddle was found. Its own record lists a doubt. A search for the etchant's first reaction there has a record of its own. Its path was found by leading the etchant in along one line, and a free one may react elsewhere first.", "r²SCAN+rVV10": 0.0}, {"member": "Si₀.₅Ge₀.₅(100)-(2×1), with one Cl on each dimer atom; site 3; (*Ge)₂(*SiCl)GeCl; bond to *Ge (a back bond)", "note": "No saddle was found. Its own record lists a doubt.", "r²SCAN+rVV10": 0.0}, {"member": "Si₀.₅Ge₀.₅(100)-(2×1), with one Cl on each dimer atom; site 4; (*Ge)₂(*GeCl)SiCl; bond to *Ge (a back bond)", "note": "No saddle was found. Its own record lists a doubt. Its path was found by leading the etchant in along one line, and a free one may react elsewhere first.", "r²SCAN+rVV10": 0.0}, {"member": "Si₀.₅Ge₀.₅(100)-(2×1), with one Cl on each dimer atom; site 4; (*Ge)₂(*GeCl)SiCl; bond to *GeCl (a dimer bond)", "note": "No saddle was found. Its own record lists a doubt. Its path was found by leading the etchant in along one line, and a free one may react elsewhere first.", "r²SCAN+rVV10": 0.0}, {"member": "Si₀.₅Ge₀.₅(100)-(2×1), with one Cl on each dimer atom; site 5; (*Ge)(*Si)(*SiCl)GeCl; bond to *Ge (a back bond)", "note": "No saddle was found. Its own record lists a doubt. Its path was found by leading the etchant in along one line, and a free one may react elsewhere first.", "r²SCAN+rVV10": 0.0}, {"member": "Si₀.₅Ge₀.₅(100)-(2×1), with one Cl on each dimer atom; site 5; (*Ge)(*Si)(*SiCl)GeCl; bond to *Si (a back bond)", "note": "No path was found. A search for the etchant's first reaction there has a record of its own."}, {"member": "Si₀.₅Ge₀.₅(100)-(2×1), with one Cl on each dimer atom; site 5; (*Ge)(*Si)(*SiCl)GeCl; bond to *SiCl (a dimer bond)", "note": "No saddle was found. Its own record lists a doubt. Its path was found by leading the etchant in along one line, and a free one may react elsewhere first.", "r²SCAN+rVV10": 0.0}]}, {"quantity": "the reaction energy, in eV", "methods_and_checks": [{"for": ["Si₀.₅Ge₀.₅(100)-(2×1), with one Cl on each dimer atom; site 2; (*Si)₂(*SiCl)GeCl; bond to *Si (a back bond)", "Si₀.₅Ge₀.₅(100)-(2×1), with one Cl on each dimer atom; site 3; (*Ge)₂(*SiCl)GeCl; bond to *Ge (a back bond)", "Si₀.₅Ge₀.₅(100)-(2×1), with one Cl on each dimer atom; site 4; (*Ge)₂(*GeCl)SiCl; bond to *GeCl (a dimer bond)", "Si₀.₅Ge₀.₅(100)-(2×1), with one Cl on each dimer atom; site 5; (*Ge)(*Si)(*SiCl)GeCl; bond to *Ge (a back bond)", "Si₀.₅Ge₀.₅(100)-(2×1), with one Cl on each dimer atom; site 5; (*Ge)(*Si)(*SiCl)GeCl; bond to *SiCl (a dimer bond)"], "about": "Plane-wave PAW DFT on slabs in VASP 6.6.1, with no zero-point terms. A learned potential proposed the structures, r²SCAN+rVV10 converged them, and any other method is a single point on those. For five abstractions of H from silanes and germane by H or Br atoms in the gas, whose measured activation energies are 0.03 to 0.22 eV, r²SCAN+rVV10 and HSE06-D3(BJ) gave no barrier, and CCSD(T) on r²SCAN+rVV10's paths was 67% too low, so all missed our mark. The highest step of one atom's removal didn't predict the measured activation energies of eight whole etches of Si and SiO₂, and missed our mark. Three of those, all by halogens or their atoms, had a stage for which no path to a stable product was found, and the other five were off by 0.8 eV on average (about 80%). These checks, and any counts of repeated searches, are from calculations in our DFT code, another code. The quickest 26 of 28 steps that were searched afresh in both codes had the same sort of outcome, though in one a search found only a part of the path. Their r²SCAN+rVV10 barriers and other energies differed by a mean 0.018 eV (under 2%), and by at most 0.05 eV but for two reaction energies (0.13 and 0.28 eV), whose searches probably found different products. The other 2 weren't compared. RPBE has no dispersion term, so can put a state that dispersion binds, as it does a large adsorbed molecule, far too high. The methods' agreement is therefore also counted without it. A value “on a cluster” is a hybrid's on the slab, corrected to the named method on a cluster that is cut from it, and so isn't independent of that hybrid's."}, {"for": ["Si₀.₅Ge₀.₅(100)-(2×1), with one Cl on each dimer atom; site 4; (*Ge)₂(*GeCl)SiCl; bond to *Ge (a back bond)", "Si₀.₅Ge₀.₅(100)-(2×1), with one Cl on each dimer atom; site 5; (*Ge)(*Si)(*SiCl)GeCl; bond to *Si (a back bond)"], "about": "Plane-wave PAW DFT on slabs in VASP 6.6.1, with no zero-point terms. A learned potential proposed the structures, r²SCAN+rVV10 converged them, and any other method is a single point on those. For five abstractions of H from silanes and germane by H or Br atoms in the gas, whose measured activation energies are 0.03 to 0.22 eV, r²SCAN+rVV10 and HSE06-D3(BJ) gave no barrier, and CCSD(T) on r²SCAN+rVV10's paths was 67% too low, so all missed our mark. The highest step of one atom's removal didn't predict the measured activation energies of eight whole etches of Si and SiO₂, and missed our mark. Three of those, all by halogens or their atoms, had a stage for which no path to a stable product was found, and the other five were off by 0.8 eV on average (about 80%). These checks, and any counts of repeated searches, are from calculations in our DFT code, another code. The quickest 26 of 28 steps that were searched afresh in both codes had the same sort of outcome, though in one a search found only a part of the path. Their r²SCAN+rVV10 barriers and other energies differed by a mean 0.018 eV (under 2%), and by at most 0.05 eV but for two reaction energies (0.13 and 0.28 eV), whose searches probably found different products. The other 2 weren't compared. RPBE has no dispersion term, so can put a state that dispersion binds, as it does a large adsorbed molecule, far too high. The methods' agreement is therefore also counted without it."}], "members": [{"member": "Si₀.₅Ge₀.₅(100)-(2×1), with one Cl on each dimer atom; site 2; (*Si)₂(*SiCl)GeCl; bond to *Si (a back bond)", "note": "Its own record lists a doubt. A search for the etchant's first reaction there has a record of its own. It's to the lowest product found. The path's own is -0.81 eV in r²SCAN+rVV10. In the lowest product one of the etchant's atoms bridges two others.", "r²SCAN+rVV10": -0.89, "HSE06-D3(BJ)": -0.71, "rev-vdW-DF2": -1.01, "RPBE": -0.78}, {"member": "Si₀.₅Ge₀.₅(100)-(2×1), with one Cl on each dimer atom; site 3; (*Ge)₂(*SiCl)GeCl; bond to *Ge (a back bond)", "note": "Its own record lists a doubt. It's to the lowest product found. The path's own is -0.97 eV in r²SCAN+rVV10.", "r²SCAN+rVV10": -1.02, "HSE06-D3(BJ)": -0.92, "rev-vdW-DF2": -1.17, "RPBE": -0.81}, {"member": "Si₀.₅Ge₀.₅(100)-(2×1), with one Cl on each dimer atom; site 4; (*Ge)₂(*GeCl)SiCl; bond to *Ge (a back bond)", "note": "Its own record lists a doubt.", "r²SCAN+rVV10": -1.13, "HSE06-D3(BJ)": -1.03, "rev-vdW-DF2": -1.27, "RPBE": -0.92}, {"member": "Si₀.₅Ge₀.₅(100)-(2×1), with one Cl on each dimer atom; site 4; (*Ge)₂(*GeCl)SiCl; bond to *GeCl (a dimer bond)", "note": "Its own record lists a doubt.", "r²SCAN+rVV10": -1.5, "HSE06-D3(BJ)": -1.41, "rev-vdW-DF2": -1.57, "RPBE": -1.2, "ωB97M-V on a cluster": -1.56}, {"member": "Si₀.₅Ge₀.₅(100)-(2×1), with one Cl on each dimer atom; site 5; (*Ge)(*Si)(*SiCl)GeCl; bond to *Ge (a back bond)", "note": "Its own record lists a doubt.", "r²SCAN+rVV10": -0.89, "HSE06-D3(BJ)": -0.79, "rev-vdW-DF2": -1.02, "RPBE": -0.65, "ωB97M-V on a cluster": -0.89}, {"member": "Si₀.₅Ge₀.₅(100)-(2×1), with one Cl on each dimer atom; site 5; (*Ge)(*Si)(*SiCl)GeCl; bond to *Si (a back bond)", "note": "Other bonds changed too, so its value isn't this step's. A search for the etchant's first reaction there has a record of its own."}, {"member": "Si₀.₅Ge₀.₅(100)-(2×1), with one Cl on each dimer atom; site 5; (*Ge)(*Si)(*SiCl)GeCl; bond to *SiCl (a dimer bond)", "note": "Its own record lists a doubt.", "r²SCAN+rVV10": -1.24, "HSE06-D3(BJ)": -1.18, "rev-vdW-DF2": -1.31, "RPBE": -0.92, "ωB97M-V on a cluster": -1.23}], "agreement": {"margin": 0.03, "all methods but RPBE and ωB97M-V on a cluster": {"on_each_member's_sign": {"agree": 6, "disagree": 0}, "on_each_pair's_order": {"agree": 14, "disagree": 0, "too_close_to_tell": 1}}, "all methods": {"on_each_member's_sign": {"agree": 6, "disagree": 0}, "on_each_pair's_order": {"agree": 12, "disagree": 1, "too_close_to_tell": 2}}, "HSE06-D3(BJ) against r²SCAN+rVV10": {"on_each_member's_sign": {"agree": 6, "disagree": 0}, "on_each_pair's_order": {"agree": 14, "disagree": 0, "too_close_to_tell": 1}, "mean_difference": 0.105, "mean_absolute_difference_as_percent_of_the_mean_size": 9.4, "mean_absolute_difference_in_changes_between_members_as_percent_of_their_mean_size": 15.0}, "rev-vdW-DF2 against r²SCAN+rVV10": {"on_each_member's_sign": {"agree": 6, "disagree": 0}, "on_each_pair's_order": {"agree": 14, "disagree": 0, "too_close_to_tell": 1}, "mean_difference": -0.113, "mean_absolute_difference_as_percent_of_the_mean_size": 10.2, "mean_absolute_difference_in_changes_between_members_as_percent_of_their_mean_size": 14.7}, "RPBE against r²SCAN+rVV10": {"on_each_member's_sign": {"agree": 6, "disagree": 0}, "on_each_pair's_order": {"agree": 12, "disagree": 0, "too_close_to_tell": 3}, "mean_difference": 0.232, "mean_absolute_difference_as_percent_of_the_mean_size": 20.8, "mean_absolute_difference_in_changes_between_members_as_percent_of_their_mean_size": 32.1}, "ωB97M-V on a cluster against r²SCAN+rVV10": {"on_each_member's_sign": {"agree": 3, "disagree": 0}, "on_each_pair's_order": {"agree": 3, "disagree": 0}, "mean_difference": -0.0167, "mean_absolute_difference_as_percent_of_the_mean_size": 1.9, "mean_absolute_difference_in_changes_between_members_as_percent_of_their_mean_size": 11.5}}}]}